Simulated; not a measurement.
{"formula": "EuFe2(SeO3)4", "space_group": "P2/m", "property": "Bader charges", "method": {"name": "r²SCAN+U (U = 2.5 eV on Fe), with Bader's analysis of the density", "program": "our DFT code", "known_error": "In our tests on over 100 crystals, our DFT code's and VASP's mean charges of an element differed by 0.01 e in the median, and by about 0.3 e at most, in perchlorates, where our DFT code's match a calculation with all the electrons."}, "notes": ["Sites are numbered by element in the order of the structure's list, and are given only where an element's atoms differ by 0.05 e or more.", "A Bader charge is not an oxidation state: in a salt it's usually smaller, and in an alloy it also counts how the atoms share the space.", "Our own script averages the atoms' charges, and gives any maximum of the density on a bond between two like atoms of a non-metal or metalloid to those atoms.", "Electrons between the atoms, as in an electride, count as an atom's unless the density has a maximum there.", "The remaining notes are on the crystal's structure and ground state.", "r²SCAN puts Eu's filled 4f levels too high, which narrows the gap of a compound of divalent Eu or closes it, and its volume can be 5% too small. It also binds trivalent Eu too weakly, by about 0.6 eV for each Eu atom beyond its usual error, in our test against measurement.", "r²SCAN+U can choose the wrong magnetic order, or give one to a crystal that really has none."], "caution": "The crystal's structure or ground state is in some doubt; see the notes after the results.", "structure": {"cell": {"a": 7.024, "b": 5.415, "c": 7.053, "beta": 91.65}, "sites": [["Eu", "1a", 0, 0, 0], ["Fe", "1c", 0, 0, 0.5], ["Fe", "1e", 0.5, 0.5, 0], ["Se", "2m", 0.4137, 0, 0.778], ["Se", "2n", 0.2003, 0.5, 0.3818], ["O", "2m", 0.2772, 0, 0.5793], ["O", "2n", 0.4028, 0.5, 0.2596], ["O", "4o", 0.0736, 0.255, 0.2881], ["O", "4o", 0.3123, 0.2317, 0.912]], "relaxed_in": "r²SCAN+U (U = 2.5 eV on Fe)", "starting_structure": "a guess, made by putting other elements into another crystal's structure, and relaxing or resizing it with learned potentials"}, "values": {"mean_charges_e": {"Eu": 2.01, "Fe": 1.89, "Se": 2.08, "O": -1.18}, "charges_of_unlike_sites_e": {"Fe1": 1.78, "Fe2": 2.0}, "mean_basin_volumes_Å3": {"Eu": 17.3, "Fe": 8.0, "Se": 14.7, "O": 14.6}}, "ground_state": {"method": "r²SCAN+U", "program": "our DFT code", "energy_above_hull_meV_per_atom": 19, "magnetic_order": "antiferromagnetic", "kind_of_order_is_decided_in_this_method": false}, "notes_on_the_results": {"notes": ["The remaining notes are on the crystal's structure and ground state.", "Its Eu has a moment of about 6 μB, which marks it as trivalent, or nearly so. The real trivalent ion has no moment in its ground state, since its orbital moment, which is left out here, cancels its spin. r²SCAN+U also puts its one empty majority-spin 4f level at or just above the Fermi level, which closes any real gap or makes it far too narrow.", "The magnetic order is undecided, since the lowest states are too close to rank with confidence.", "The ground state's Fermi level lies less than 0.1 eV above a gap of about 0.5 eV, with 2 electrons between them for every 38 atoms, and less than 0.1 eV below a gap of about 1.0 eV, with 2 holes between them for every 38 atoms.", "The crystal comes out as a metal with its U, which suits insulators: a U favours moments, and an order of charges or orbitals that would open a gap can be missed."]}, "run_times": {"this_property": ["Our DFT code, r²SCAN+U single point with Bader charges, with its SCF unconverged (38 atoms, 168 k-points, spin-polarised): 66 min on 16 vCPUs (Intel Xeon).", "Our DFT code, r²SCAN+U single point with Bader charges (38 atoms, 168 k-points, spin-polarised): 30 min on 32 vCPUs (Intel Xeon).", "Together these used 34 vCPU-hours."]}}